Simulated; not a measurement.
{"formula": "Ga2GeTe4", "space_group": "I-4", "property": "infrared spectrum", "method": {"name": "r²SCAN+rVV10, from the harmonic vibrations at Γ and the Born charges, with the response to a field in r²SCAN", "program": "dft", "known_error": "In our tests of r²SCAN on 200 measured infrared and Raman lines of 41 crystals, half of the frequencies were within 1.6% and nine in ten within 7%, soft ones worst, but no intensity was compared with a measurement."}, "notes": ["By symmetry, the optical modes are 3A, seen in Raman spectra alone; and 5B + 5E, seen in both Raman and infrared spectra.", "Only a few kinds of bond are examined in naming a mode's motion, so it may also stretch others.", "The lines are at their harmonic, transverse frequencies. Stability away from Γ wasn't calculated. Intensities are areas, averaged over directions and for a mole of the formula as it's written. A relative one has the largest as 100, and is null where symmetry forbids the line. Brackets give the direction of the field that is absorbed. Only the main shares of the kinetic energy are given.", "The values leave out spin–orbit coupling."], "caution": "Some of these results are doubtful; see the notes after them.", "structure": {"cell": {"a": 6.429, "c": 11.164}, "sites": [["Ga", "2a", 0, 0, 0], ["Ga", "2c", 0, 0.5, 0.25], ["Ge", "2b", 0, 0, 0.5], ["Te", "8g", 0.2245, 0.2378, 0.8591]], "relaxed_in": "r²SCAN+rVV10", "starting_structure": "a calculated one from the Open Quantum Materials Database"}, "values": {"infrared_active_lines": 10, "strongest_line_cm-1": null}, "ground_state": {"method": "r²SCAN+rVV10", "program": "dft", "energy_above_hull_meV_per_atom": 109, "magnetic_order": "none"}, "notes_on_the_results": {"notes": ["In r²SCAN+rVV10 the gap is only 0.28 eV, under the 0.3 eV that we ask of an infrared spectrum. So the spectrum's numbers are only as calculated, and none but the number of lines counts as a value.", "The second strongest line, at 142 cm⁻¹, is 91% as strong as the strongest, so a small error could make them change places.", "The Born charges, as means over directions and each element's atoms, are 2.50 for Ga, 2.19 for Ge and −1.80 for Te. A line's dipole needn't follow from the mean Born charges, since their principal values run from 1.82 to 2.80 for Ga, from 1.09 to 2.75 for Ge and from −3.15 to −0.51 for Te.", "In this method a strain lowers the structure's energy, so it is mechanically unstable, and these values are for it undistorted.", "The remaining notes are on the crystal's structure and ground state.", "In r²SCAN+rVV10, a gap as narrow as this crystal's is often half the real one, or less."]}, "run_times": {"this_property": ["r²SCAN+rVV10 finite-difference Γ-point phonons with their ground state (7 atoms, 5×5×5 k-mesh): 92 s on 16 vCPUs (Intel Xeon).", "r²SCAN DFPT permittivity and Born charges with their ground state (7 atoms, 5×5×5 k-mesh, further k-points of its own for the field's response): 47 s on 16 vCPUs (Intel Xeon).", "Together these used 37 vCPU-minutes."]}}